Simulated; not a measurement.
{"title": "A matched pair for the selective deposition of Mo: MoCl₅, with hexyne as the inhibitor, on Mo(110) and on Ta₂O₅", "precursor": "MoCl₅ [molybdenum pentachloride]", "inhibitor": "hexyne [3-hexyne]", "co-reactant": "H₂ [hydrogen]", "series": ["Selective deposition: MoCl₅ [molybdenum pentachloride], after each inhibitor, on two surfaces. The first is bare Mo(110), and the second is amorphous Ta₂O₅ with 4.7 OH per nm²", "Selective deposition: MoCl₅ [molybdenum pentachloride], after hexyne [3-hexyne], on two surfaces. The first is bare Mo(110), and the second is each member in turn"], "method": "Plane-wave PAW DFT, on periodic slabs. Learned potentials quenched any glass and proposed the poses and paths, and r²SCAN+rVV10 refined the lowest, so it gives the structures, bond lengths and charges. The other functionals' energies are single points on those structures, with hybrids only where the slab has a gap. A lower pose or path may exist, and only a few sorts of first reaction were searched. On a layer those were up to three sorts at what is left of the surface, and one attack on the inhibitor.", "known_errors": "Such calculations failed our test of whether they predict a measured selectivity. A kinetic rule, which we fixed beforehand, turned their energies into a call of growth on one surface, on the other, or with no selectivity. It was right for 22 of 50 published cases (44%), where always saying “no selectivity” is right for 25. Of the 25 selective cases it got 6 and had 3 backwards, and it called 9 of the other 25 selective. Where all the functionals agreed it was right for 19 of 38. On 24 further cases it got 11, as does that same guess. This tests the slabs, the energies and that rule together, and says nothing of any one energy's accuracy. The simpler comparisons of rates that are given here weren't tested themselves, and neither they nor the methods' agreement should be read as a forecast of whether or where a film grows. Each surface is one small, ideal patch, which is taken to stay as it is. A rate is that of the most reactive site that was found, however scarce, so a face with few such sites can seem as reactive as one with many. Steps, grain boundaries, dirt, later reactions, the precursor's decomposition in the gas and the growth of nuclei are left out, so a ratio of first steps' rates isn't a film's selectivity. This method's transition states missed our check against measurements: r²SCAN+rVV10 put 18 of 19, mostly of small molecules on silicon and metals, lower against the gas than experiments do, and was off by 0.38 eV on average (76% of their mean size, or 3.7 decades in a rate at 250 °C), and rev-vdW-DF2 by 0.30 eV (59%). A second check judged r²SCAN+rVV10's mean errors by pass marks that we fixed beforehand. Its measurements are mostly of small molecules, and its desorptions mostly of weakly bound ones, near 200 K. The 55 free-energy barriers to desorption from metals were 22% off, mostly too high, which passes, but is no better than guessing one value for all (rev-vdW-DF2 was 30% off, mostly too low, and misses). Without Au and Ag r²SCAN+rVV10's error is 32%, which would miss. The 31 on bare oxides and graphite were 18% off, which passes (rev-vdW-DF2 was 29% off, and misses). The 20 prefactors of desorption were 1.5 decades off, mostly too high, which only just passes, but is no better than guessing one value for all. The 16 free-energy barriers to a first reaction on metals were 26% off, mostly too low, which misses (rev-vdW-DF2 was 26% off, mostly too low, and misses). The 14 free-energy barriers to a layer's decomposition on metals were 51% off, mostly too high, which misses, and is no better than guessing one value for all (rev-vdW-DF2 was 50% off, and misses). The worst was four times too high, in a perfect layer that left its fragments no free site, and 3 more layers gave no value. The 10 chances that a precursor reacts at a collision were 4.2 decades off, too high in 8, which misses, and is no better than guessing one value for all (rev-vdW-DF2 was 4.0 decades off, too high in 8, and misses). About half of those references are our estimates from the dose that saturates a face, whereas the calculation is for its best site. The 12 chances that H₂ or CH₄ reacts at a collision with a metal were 1.6 decades off, too high in 12, which passes (rev-vdW-DF2 was 1.0 decades off, too high in 10, and passes). The 43 full layers' densities were 27% off, which misses. On metals the outcome was right for 42 of 43 molecules that react on heating, and 18 of 27 that leave whole, which misses. Another 5 of its slowest cases hadn't ended. No rate was checked for a precursor of Mo, Ru or Hf, on a native oxide, or for any precursor on a layer. The Ta₂O₅ slab isn't in its lowest form. The values here count from the slab as it was prepared, unless they say otherwise.", "definitions": "Energies are electronic ones, in eV, with no zero-point term. A binding energy, a top and a reaction energy count from the surface and the molecule apart, and are negative where they lie lower. A reaction's top is its highest saddle, or what stands in for one, and its products may lie higher still. Its barrier is that top above the whole molecule's bound state, as it's given. No barrier was searched between that state and the gas or a path's start, so the desorption barrier is taken as the binding's size. A reaction's values are those of the site where its path was followed, and its product may lie lower at another. A table of the fastest reaction's rates takes each method's own fastest at each temperature. But on a layer each reaction's way in from the gas was followed too, and gives the top where it's the harder step. A layer's loss counts from the intact layer, with any co-reactant apart. It's that of one of the better-held molecules, so a weaker one may go sooner, and the last ones later. A method that has no value for it is given r²SCAN+rVV10's in the fates. Those and the uptakes are a freshly dosed layer's, before any co-reactant. A star marks what is bound to the surface, and ·H a molecule or ligand that has taken up a hydrogen.", "rates": {"about": "Rates are by transition-state theory, from each named method's energies on r²SCAN+rVV10's structures, with a value for each temperature. The spread is the range of the methods' logarithms. rev-vdW-DF2 and optB88-vdW are close kin, so their agreement shows little. Gases are ideal, with their translation, rigid rotation, symmetry number and spin. Calculated vibrations are r²SCAN+rVV10's harmonic ones, of the whole molecule and of the surface's light atoms that it engages. A small imaginary one counts as real, and any under 50 cm⁻¹ is raised to that. Vibrations from the clean face are r²SCAN+rVV10's harmonic ones for the same sort of state without the inhibitor, so they leave out any entropy that crowding takes. Estimated vibrations come from a rule of ours, which turns a gas's rigid motions into soft vibrations and is fitted to calculated ones, so their prefactors are only typical ones. On 919 calculated states, most of them outside that fit, it misses the free energy's thermal part by 12% on average (about 13-fold in a rate at 280 °C), and by far more with bulky ligands, so it's shifted to match a like calculated state where there is one. Every site is taken to cover 0.2 nm², to match the calculated one, to ignore its neighbours and to trap each molecule that strikes it while it's empty. Desorption follows from that by detailed balance. “At once” marks a constant over kT/h, about 10¹³ s⁻¹, where this theory fails and no spread is given. A reaction's rate is how fast an unreacted site is converted for good, if that were its only reaction. A product can fall back until its by-product leaves, or until a further step uses it up, which is assumed to take a second. Only the time that a site spends unreacted is counted, so a rate can exceed that step's. A reaction with no barrier, whose product lies below the bound molecule, is taken straight from the gas, with no wait as that molecule, so its rate is an upper limit. A layer's group that leaves as a molecule counts as lost only once it's in the gas. An H atom that splits off an arriving molecule on a metal is assumed not to return. The rate includes the wait for a molecule, so it can't exceed the collisions, and methods that all reach that limit may still differ on the barrier. Tunnelling, other conformers and a weakly bound molecule's free gliding are left out, so the spread isn't the whole error. These are single steps on an ideal face, and not rates of growth.", "celsius": [250, 400, 550], "pressures_Pa": {"precursor": 10, "inhibitor": 100, "co-reactant": 100}}, "surfaces": {"Mo(110)": {"is": "bare Mo(110)", "work_function_eV": {"r²SCAN+rVV10": 4.74}}, "Ta₂O₅": {"is": "amorphous Ta₂O₅ with 4.7 OH per nm²", "note": "This is one patch of 1.3 nm² of one glass, whose sites differ from each other and from other patches'.", "slab's_band_edges_from_the_vacuum_eV": {"r²SCAN+rVV10": {"highest_filled": -6.63, "lowest_empty": -2.87}, "HSE06-D3(BJ)": {"highest_filled": -7.41, "lowest_empty": -2.54}}}}, "precursor_on_the_clean_surfaces": {"Mo(110)": {"doubts": ["Some of these results are doubtful; see the notes after them."], "whole_molecule": {"shortest_distances_Å": {"its Mo to the face's Mo": 2.58, "its Cl to the face's Mo": 2.41}, "its_most_stretched_bond": "Mo–Cl, by 16%", "bader_charge_of_the_bound_molecule_e": -1.8, "binding_energy_eV": {"r²SCAN+rVV10": -6.78, "rev-vdW-DF2": -6.31, "optB88-vdW": -6.23, "spread": "0.55 eV (8%)"}, "vibrations": "calculated"}, "fastest_reaction_by_r²SCAN+rVV10_at_400_C": {"equation": "MoCl₅ → MoCl₄* + Cl*", "doubts": ["Some of these results are doubtful; see the notes after them."], "sort": "scission of its Mo–Cl bond", "bader_charge_of_the_gas's_atoms_at_its_end_e": -2.19, "reaction_energy_eV": {"r²SCAN+rVV10": -7.56, "rev-vdW-DF2": -6.98, "optB88-vdW": -6.85, "spread": "0.71 eV (9%)"}, "vibrations": "calculated", "notes_on_the_results": {"doubts": ["No barrier was found on the path to its product, so its rate is an upper limit."]}}, "notes_on_the_results": {"doubts": ["The search for poses also met a reacted state (MoCl₅ → MoCl₃* + Cl* + Cl*) at about -7.7 eV in r²SCAN+rVV10, below the bound molecule and every product on the surface that is given. No path to it is given, so the molecule may be held more firmly than these values and rates suggest."]}}}, "inhibitor_on_the_clean_surfaces": {"Mo(110)": {"whole_molecule": {"shortest_distances_Å": {"its C to the face's Mo": 2.14}, "its_most_stretched_bond": "C–C, by 17%", "bader_charge_of_the_bound_molecule_e": -1.14, "binding_energy_eV": {"r²SCAN+rVV10": -4.51, "rev-vdW-DF2": -4.14, "optB88-vdW": -4.0, "spread": "0.51 eV (11%)"}, "vibrations": "calculated", "desorption": {"log10_prefactor_per_second_at_400_C": 18.6, "log10_rate_constant_per_second": {"r²SCAN+rVV10": [-24.5, -14.9, -8.8], "rev-vdW-DF2": [-20.9, -12.1, -6.5], "optB88-vdW": [-19.6, -11.0, -5.7], "spread": [4.9, 3.9, 3.1]}}}, "fastest_reaction_by_r²SCAN+rVV10_at_400_C": {"equation": "hexyne → C₆H₉* + H*, by C–H scission", "doubts": ["Some of these results are doubtful; see the notes after them."], "sort": "scission of one of its C–H bonds", "lengths_at_its_top_Å": {"C–H, parting": 1.64}, "bader_charge_of_the_gas's_atoms_at_its_end_e": -1.77, "vibrations": "calculated", "log10_prefactor_per_second_at_400_C": 13.3, "notes_on_the_results": {"doubts": ["By r²SCAN+rVV10 at 400 °C its H could return within a second, so its rate holds only if that H is carried off.", "Its reaction energy is that of a lower form of the product, to which no way was calculated."]}}}}, "inhibitor_layers": {"Mo(110)": {"form": "a layer of C₆H₉ from hexyne, held by C–Mo bonds (hexyne → C₆H₉* + ½ H₂)", "molecules_in_the_cell": 5, "molecules_per_nm2": 3.3, "height_Å": 4.7, "bonds_to_the_face": {"C–Mo": {"for_each_molecule": 7.2, "mean_Å": 2.26}}, "share_of_the_face_hidden_from_above": 0.96, "widest_opening_from_above_Å": 0.9, "widest_opening_with_one_missing_Å": 2.6, "energy_of_adding_the_first_eV": {"r²SCAN+rVV10": -3.76, "rev-vdW-DF2": -3.53, "optB88-vdW": -3.39, "spread": "0.37 eV (10%)"}, "loss_by_H₂": {"equation": "C₆H₉* + H₂ → hexyne + H*", "doubts": ["Some of these results are doubtful; see the notes after them."], "note": "In r²SCAN+rVV10 its top is crossed far faster than this, and the rate is set by the escape of what leaves.", "reaction_energy_with_the_by_product_adsorbed_eV": {"r²SCAN+rVV10": -1.22, "rev-vdW-DF2": -1.0, "optB88-vdW": -1.0, "spread": "0.22 eV (18%)"}, "reaction_energy_with_the_by_product_in_the_gas_eV": {"r²SCAN+rVV10": 1.8, "rev-vdW-DF2": 1.67, "optB88-vdW": 1.59, "spread": "0.21 eV (12%)"}, "vibrations": "calculated", "log10_rate_per_molecule_per_second": {"r²SCAN+rVV10": [-10.0, -4.3, -1.7], "rev-vdW-DF2": [-7.2, -3.3, -0.9], "optB88-vdW": [-6.4, -2.7, -0.4], "spread": [3.6, 1.6, 1.3]}, "notes_on_the_results": {"doubts": ["One of its bonds parts where no saddle was located, so its saddle is that of another stage.", "Its saddle is very loose, or another motion's.", "The layer is crowded, in that its weakest molecule gains 1.1 eV less than a lone one in r²SCAN+rVV10. Any one molecule's loss can relieve that, so a fast loss may only thin the layer."]}}}, "Ta₂O₅": {"form": "a layer of C₆H₁₁ from hexyne, held by C–O bonds, in place of some of the face's H (hexyne + H* → C₆H₁₁*)", "molecules_in_the_cell": 4, "molecules_per_nm2": 3.1, "height_Å": 3.9, "bonds_to_the_face": {"C–O": {"for_each_molecule": 1.0, "mean_Å": 1.36}}, "share_of_the_face_hidden_from_above": 0.94, "widest_opening_from_above_Å": 1.1, "widest_opening_with_one_missing_Å": 3.7, "face's_protons_left_in_the_cell": {"O–H": 2}, "energy_of_adding_the_first_eV": {"r²SCAN+rVV10": -2.0, "rev-vdW-DF2": -1.87, "optB88-vdW": -2.09, "HSE06-D3(BJ)": -2.18, "ωB97M-V": -1.94, "spread": "0.31 eV (16%)"}, "loss_by_heat": {"equation": "C₆H₁₁O* + H* → C₆H₁₂O", "doubts": ["The C₆H₁₂O that leaves is the enol. The ketone wasn't searched, and may leave sooner."], "vibrations": "calculated", "log10_rate_per_molecule_per_second": {"r²SCAN+rVV10": [4.3, 7.4, 9.0], "rev-vdW-DF2": [5.9, 8.4, 9.4], "optB88-vdW": [3.1, 6.5, 8.5], "HSE06-D3(BJ)": [3.6, 6.9, 8.7], "ωB97M-V": [3.4, 6.7, 8.5], "spread": [2.8, 1.9, 0.9]}, "notes_on_the_results": {"doubts": ["The step C₆H₁₁O* + H* → C₆H₁₂O uses up a cell's 2 remaining acidic H, so by itself it can take at most 2 of its 4 molecules, and only thins the layer."]}}, "loss_by_H₂": {"equation": "C₆H₁₁O* + H₂ → C₆H₁₂O + H*", "doubts": ["The C₆H₁₂O that leaves is the enol. The ketone wasn't searched, and may leave sooner."], "vibrations": "calculated", "log10_rate_per_molecule_per_second": {"r²SCAN+rVV10": [-14.5, -10.6, -8.1], "rev-vdW-DF2": [-15.6, -11.5, -8.8], "optB88-vdW": [-15.7, -11.5, -8.9], "HSE06-D3(BJ)": [-15.1, -11.1, -8.5], "ωB97M-V": [-15.2, -11.2, -8.6], "spread": [1.2, 0.9, 0.8]}}, "notes_on_the_results": {"doubts": ["By r²SCAN+rVV10 this form wouldn't be taken up in 100 s at 100 Pa and then stay for a second, between 100 and 300 °C, so the layer may not form."]}}}, "precursor_on_a_full_layer": {"Mo(110)": {"cell": "1.54 nm², with 163 atoms in the slab and its layer, 2×2 k-points and a cutoff of 510 eV", "doubts": ["Some of these results are doubtful; see the notes after them."], "not_searched": ["No attack on the inhibitor was searched, since none of the usual sorts suits it and this precursor."], "whole_molecule": {"shortest_distances_Å": {"its Cl to an inhibitor's H": 2.65}, "height_of_its_Mo_above_the_undisturbed_layer's_highest_heavy_atom_Å": 2.5, "bader_charge_of_the_bound_molecule_e": -0.77, "binding_energy_eV": {"r²SCAN+rVV10": -1.66, "rev-vdW-DF2": -1.29, "optB88-vdW": -1.53, "spread": "0.37 eV (22%)"}, "vibrations": "estimated", "desorption": {"log10_prefactor_per_second_at_400_C": 16.8, "log10_rate_constant_per_second": {"r²SCAN+rVV10": [2.2, 5.5, 7.5], "rev-vdW-DF2": [5.8, 8.3, 9.8], "optB88-vdW": [3.5, 6.5, 8.4], "spread": [3.6, 2.8, 2.3]}}}, "notes_on_the_results": {"doubts": ["The bound precursor is partly or wholly an ion, with no bond to the face or the layer. Such ions repel, so this binding holds only for about one to a cell, and doesn't show that they would fill the sites. No hybrid checked that transfer of charge, which semilocal functionals tend to overstate."]}}, "Ta₂O₅": {"note": "These take the layer as given, though r²SCAN+rVV10 doesn't show it to stay at 250 or 400 or 550 °C.", "doubts": ["Some of these results are doubtful; see the notes after them."], "whole_molecule": {"shortest_distances_Å": {"its Cl to an inhibitor's H": 2.45}, "height_of_its_Mo_above_the_undisturbed_layer's_highest_heavy_atom_Å": 0.2, "bader_charge_of_the_bound_molecule_e": -0.52, "binding_energy_eV": {"r²SCAN+rVV10": -1.01, "rev-vdW-DF2": -0.73, "optB88-vdW": -1.04, "HSE06-D3(BJ)": -1.01, "spread": "0.31 eV (31%)"}, "vibrations": "estimated", "desorption": {"log10_prefactor_per_second_at_400_C": 16.5, "log10_rate_constant_per_second": {"r²SCAN+rVV10": [8.2, 10.1, 11.2], "rev-vdW-DF2": [10.8, 12.1, 12.9], "optB88-vdW": [7.9, 9.8, 11.0], "HSE06-D3(BJ)": [8.2, 10.1, 11.3], "spread": [2.9, 2.3, 1.9]}}}, "fastest_reaction_by_r²SCAN+rVV10_at_400_C": {"equation": "O–H* + MoCl₅ → O–MoCl₄* + HCl", "doubts": ["Some of these results are doubtful; see the notes after them."], "sort": "exchange of its Cl with the face's O–H", "lengths_at_its_top_Å": {"O–H, parting": 1.25, "H–Cl, forming": 1.51, "Mo–O, forming": 1.85}, "vibrations": "calculated and estimated", "log10_prefactor_per_second_at_400_C": 11.9, "notes_on_the_results": {"doubts": ["Other bonds changed too, or an inhibitor was pushed up, and the energies include that."]}}, "other_reactions": [{"equation": "O–[C₆H₁₁]* + MoCl₅ → O–MoCl₄* + [C₆H₁₁]Cl, where the inhibitor's group is in square brackets"}], "notes_on_the_results": {"doubts": ["The bound precursor is partly or wholly an ion, with no bond to the face or the layer. Such ions repel, so this binding holds only for about one to a cell, and doesn't show that they would fill the sites."]}}}, "precursor_on_a_layer_with_one_molecule_missing": {"Mo(110)": {"cell": "1.54 nm², with 148 atoms in the slab and its layer, 2×2 k-points and a cutoff of 510 eV", "not_searched": ["No further reaction was searched, since in the learned potential the precursor reacts freely with the face itself."], "whole_molecule": {"shortest_distances_Å": {"its Cl to the face's Mo": 2.41, "its Mo to the face's Mo": 2.6}, "height_of_its_Mo_above_the_undisturbed_layer's_highest_heavy_atom_Å": -1.6, "bader_charge_of_the_bound_molecule_e": -1.86, "binding_energy_eV": {"r²SCAN+rVV10": -5.07, "rev-vdW-DF2": -4.49, "optB88-vdW": -4.46, "spread": "0.61 eV (12%)"}, "vibrations": "estimated", "desorption": {"log10_prefactor_per_second_at_400_C": 18.1, "log10_rate_constant_per_second": {"r²SCAN+rVV10": [-29.5, -18.9, -12.2], "rev-vdW-DF2": [-23.9, -14.5, -8.6], "optB88-vdW": [-23.6, -14.3, -8.4], "spread": [5.9, 4.6, 3.8]}}}, "fastest_reaction_by_r²SCAN+rVV10_at_400_C": {"equation": "MoCl₅ → MoCl₄* + Cl*, where the product has changes beyond this equation (1 more Cl parted from the Mo)", "doubts": ["Some of these results are doubtful; see the notes after them."], "sort": "scission of its Mo–Cl bond", "lengths_at_its_top_Å": {"Mo–Cl, parting": 3.05}, "reaction_energy_eV": {"r²SCAN+rVV10": -5.47, "rev-vdW-DF2": -4.9, "optB88-vdW": -4.83, "spread": "0.64 eV (12%)"}, "vibrations": "from the clean face and estimated", "log10_prefactor_per_second_at_400_C": 13.2, "notes_on_the_results": {"doubts": ["By r²SCAN+rVV10 at 400 °C its product mostly falls back, so its rate rests on the assumed further step, and would be higher if that is quicker, as when its parts move apart on the metal or one of them desorbs.", "Its saddle wasn't followed down to the reactants and the products.", "Other bonds changed too, or an inhibitor was pushed up, and the energies include that."]}}, "other_reactions": [{"equation": "MoCl₅ → its products* (Mo–Cl parted)", "doubts": ["Some of these results are doubtful; see the notes after them."], "r²SCAN+rVV10": {"reaction_energy_eV": -3.79}, "notes_on_the_results": {"doubts": ["No barrier was found.", "At 400 °C its product mostly falls back.", "That nothing hinders its way from the gas is the learned potential's finding alone."]}}]}, "Ta₂O₅": {"note": "These take the layer as given, though r²SCAN+rVV10 doesn't show it to stay at 250 or 400 or 550 °C.", "doubts": ["Some of these results are doubtful; see the notes after them."], "not_searched": ["The products of scission of its Mo–Cl bond were only the bound precursor, with a bridging ligand."], "whole_molecule": {"shortest_distances_Å": {"its Mo to the face's O": 2.1, "its Cl to the face's Ta": 2.51}, "height_of_its_Mo_above_the_undisturbed_layer's_highest_heavy_atom_Å": -1.9, "bader_charge_of_the_bound_molecule_e": -0.77, "binding_energy_eV": {"r²SCAN+rVV10": -1.9, "rev-vdW-DF2": -1.4, "optB88-vdW": -1.75, "HSE06-D3(BJ)": -2.13, "spread": "0.73 eV (38%)"}, "vibrations": "estimated", "desorption": {"log10_prefactor_per_second_at_400_C": 17.4, "log10_rate_constant_per_second": {"r²SCAN+rVV10": [0.3, 4.1, 6.5], "rev-vdW-DF2": [5.1, 7.9, 9.6], "optB88-vdW": [1.8, 5.3, 7.5], "HSE06-D3(BJ)": [-1.9, 2.4, 5.1], "spread": [7.0, 5.5, 4.5]}}}, "fastest_reaction_by_r²SCAN+rVV10_at_400_C": {"equation": "O–H* + MoCl₅ → O–MoCl₄* + HCl", "sort": "exchange of its Cl with the face's O–H", "lengths_at_its_top_Å": {"O–H, parting": 1.4, "H–Cl, forming": 1.42, "Mo–O, forming": 1.98}, "desorption_barrier_of_the_by_product_eV": {"r²SCAN+rVV10": 0.25, "rev-vdW-DF2": 0.17, "optB88-vdW": 0.26, "HSE06-D3(BJ)": 0.24, "spread": "0.09 eV (36%)"}, "vibrations": "estimated", "log10_prefactor_per_second_at_400_C": 13.2}, "notes_on_the_results": {"doubts": ["D3's coefficients for Mo switch near these structures, by a step of about 0.11 eV for each such atom, so HSE06-D3(BJ)'s values are less sure."]}}}, "comparison": {"about": "These are calculated steps on ideal slabs, and no forecast of whether or where a film grows, even where the methods agree. A rule that we built on such steps called 22 of 50 published cases of selective deposition rightly (44%), where always saying “no selectivity” gets 25. What follows comes from the same states as the rates above. The precursor's uptake is how often an empty site gains it for at least a second. Where the bound molecule stays that long, every collision is assumed to count, less any that a calculated saddle before that state turns back. Otherwise it's the collisions times the chance of its likeliest reaction that leaves its central atom there. It has a range where a product can fall back or carry that atom off, or where the whole molecule, if it ignored its neighbours, would fill most sites but leaves within a second, as the further step that uses that state up takes a second or no time. Where r²SCAN+rVV10 has a by-product leave within that second, its calculated exit is the further step, and gives no range. By our own criterion the inhibitor stays where a lone molecule takes the layer's form within 100 s at 100 Pa, and then can't return to the gas within a second. A form that loses an H to a metal, or an acidic one to a bare metallic nitride's N or a metal's adsorbed O (whose hop to the metal is assumed), stays instead unless it's over 0.2 eV uphill in free energy, with that H adsorbed or gone as H₂ at 0.1 Pa, and always where we lack the H's energy. The layer is then taken to be complete, unless heat removes one of its molecules, or takes one over the top of a scission on a metal (other than a β hydrogen's), within a second, which may only thin it, and the precursor then has no rate. Nor has it where a form that wouldn't last crosses such a top, or loses one of two fragments other than H, sooner than it returns to the gas. Otherwise, where no form stays the surface is taken to be clean, though a few molecules may still break there, and where only another form does, whose layer wasn't calculated, the precursor has no rate. A layer is full by our own cut-off on what a further molecule gains, and a missing molecule's site is as it was before the inhibitor came. Further bonds, cross-links and reactions of a molecule's leftover ligands are left out, and only a few sorts of loss were searched. A form that has given off a by-product is assumed not to return, though on a hydroxylated oxide it might, by taking a neighbouring OH's proton.", "the_inhibitor's_fate": {"Mo(110)": {"note": "These leave out its decomposition, which has no calculated rate.", "r²SCAN+rVV10": ["stays unless it decomposes", "stays unless it decomposes", "stays unless it decomposes"], "rev-vdW-DF2": ["stays unless it decomposes", "stays unless it decomposes", "stays unless it decomposes"], "optB88-vdW": ["stays unless it decomposes", "stays unless it decomposes", "stays unless it decomposes"]}, "Ta₂O₅": {"r²SCAN+rVV10": ["reacts too slowly to stay", "reacts too slowly to stay", "doesn't stay"], "rev-vdW-DF2": ["reacts too slowly to stay", "reacts too slowly to stay", "doesn't stay"], "optB88-vdW": ["is thinned by heat", "is thinned by heat", "doesn't stay but may change the face"], "HSE06-D3(BJ)": ["reacts too slowly to stay", "reacts too slowly to stay", "doesn't stay"], "ωB97M-V": ["reacts too slowly to stay", "reacts too slowly to stay", "doesn't stay"]}}, "log10_of_the_precursor's_uptake_on_Mo(110)_over_that_on_Ta₂O₅": {"without the inhibitor": {"r²SCAN+rVV10": [0.0, 0.0, 0.0], "rev-vdW-DF2": [0.0, 0.0, 0.0], "optB88-vdW": [0.0, 0.0, 0.0], "spread": [0.0, 0.0, 0.0]}}, "at_400_C": {"the inhibitor": "By r²SCAN+rVV10, on Mo(110) the inhibitor stays unless it decomposes, and on Ta₂O₅ it reacts too slowly to stay. On Mo(110) one more molecule would still lower the free energy, by about 0.5 eV, so a real layer may be denser, and may block better. On Mo(110) no rate is given for the layer's loss by heat. On Ta₂O₅ the inhibitor would react in about 10^2.7 s, so a longer dose or a slightly lower barrier would leave some of it. On Ta₂O₅ the inhibitor's own barrier is rough, as its top is no saddle. By optB88-vdW, on Ta₂O₅ it is thinned by heat. The film's own surface is like Mo(110), so in this model further doses of the inhibitor would fare on the film as they do there.", "without the inhibitor": "By r²SCAN+rVV10, on Mo(110) the precursor binds by 6.8 eV and stays, and is assumed to be taken up at every collision, which is an upper limit, as any barrier on its way in is left out. On Ta₂O₅ the precursor binds by 2.5 eV and stays, and is assumed to be taken up at every collision, which is an upper limit, as any barrier on its way in is left out. Its calculated uptake is within tenfold on the two by all 3 methods. It's over 1 s⁻¹ on both by all 3 methods."}}, "run_times": {"about": "Measured hours of all the calculations that this pair draws on, most of which other records share. A card is a GPU.", "programs": ["dft", "dft", "PET-MAD-S 1.6.0", "simple-dftd3 1.7"], "r²SCAN+rVV10": {"core_hours": 1397.67, "card_hours": 0.39}, "rev-vdW-DF2": {"core_hours": 132.73}, "optB88-vdW": {"core_hours": 131.21}, "HSE06-D3(BJ)": {"core_hours": 113.73, "card_hours": 0.18}, "ωB97M-V": {"core_hours": 74.76, "card_hours": 0.25}, "searches, and other runs": {"core_hours": 523.2, "card_hours": 0.27}}}